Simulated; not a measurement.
{"formula": "Mg3Rh2Ga4", "space_group": "C2/m", "property": "Bader charges", "method": {"name": "r²SCAN, with Bader's analysis of the density", "program": "our DFT code", "known_error": "In our tests on over 100 crystals, our DFT code's and VASP's mean charges of an element differed by 0.01 e in the median, and by about 0.3 e at most, in perchlorates, where our DFT code's match a calculation with all the electrons."}, "notes": ["Sites are numbered by element in the order of the structure's list, and are given only where an element's atoms differ by 0.05 e or more.", "A Bader charge is not an oxidation state: in a salt it's usually smaller, and in an alloy it also counts how the atoms share the space.", "Our own script averages the atoms' charges, and gives any maximum of the density on a bond between two like atoms of a non-metal or metalloid to those atoms.", "Electrons between the atoms, as in an electride, count as an atom's unless the density has a maximum there."], "structure": {"cell": {"a": 9.69, "b": 4.312, "c": 7.348, "beta": 106.2}, "sites": [["Mg", "2a", 0, 0, 0], ["Mg", "4i", 0.4583, 0, 0.6779], ["Rh", "4i", 0.2481, 0, 0.2645], ["Ga", "4i", 0.1471, 0, 0.5624], ["Ga", "4i", 0.3051, 0, 0.9414]], "relaxed_in": "r²SCAN", "starting_structure": "a calculated one from the Open Quantum Materials Database"}, "values": {"mean_charges_e": {"Mg": 1.57, "Rh": -1.7, "Ga": -0.33}, "charges_of_unlike_sites_e": {"Ga1": -0.27, "Ga2": -0.39}, "mean_basin_volumes_Å3": {"Mg": 6.3, "Rh": 25.4, "Ga": 19.4}}, "ground_state": {"method": "r²SCAN", "program": "our DFT code", "energy_above_hull_meV_per_atom": 27, "magnetic_order": "none"}, "run_times": {"this_property": ["Our DFT code, r²SCAN single point with Bader charges (9 atoms, 576 k-points): 15 s on 16 vCPUs (AMD EPYC)."]}}